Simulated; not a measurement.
{"formula": "Ta2FePd", "space_group": "P4/mmm", "property": "magnetic ground state among collinear orders", "method": {"name": "r²SCAN", "program": "dft", "known_error": "On metals of V to Ni other than oxides and halides in our tests, it told rightly whether a magnet has a net moment or is an antiferromagnet in 82 of 96, made strong magnets' net moments 14% too large on average, and gave moments to 13 of 22 that have no magnetic order. Its competing phases and elements may have used any of our builds. Put on one zero, their energies agreed within 0.13 meV per atom in nine of ten, but about one magnetic run in fifty ended in another state."}, "notes": ["The moments are spins alone, and a site's is that within a sphere whose radius is about 0.4 of its atom's shortest bond.", "The values with spin–orbit coupling rest on a further run, with no atom moved and the spins started along c. All the others leave it out.", "The polarisation is averaged over about 0.1 eV.", "Moments that are too large can reverse the polarisation's sign, as they do in iron.", "r²SCAN puts the magnetic metals Cr, Fe and Co too low in energy beside many of their compounds, so one that has been made can seem unstable, most of all where that element is among its competing phases.", "In our tests r²SCAN made most magnetic metals' net moments too large, a few by over half. A weak moment can be several times too large, and even a large one may not be real."], "caution": "Some of these results are doubtful; see the notes after them.", "values": {"magnetic_order": "ferromagnetic", "kind_of_order_is_decided_in_this_method": false, "net_moment_μB_per_formula_unit": 1.27, "magnetisation_T": 0.24, "site_moments_μB": {"Ta": -0.07, "Fe": 1.59}, "spin_polarisation_at_fermi_level_percent": 37, "with_spin_orbit": {"sizes_of_spin_moments_μB": {"Fe": 1.6}, "net_spin_moment_μB_per_formula_unit": 1.27}, "without_it_on_the_same_k_points": {"sizes_of_spin_moments_μB": {"Fe": 1.59}, "net_spin_moment_μB_per_formula_unit": 1.27}, "list_of_orders": [{"order": "parallel spins", "energy_meV_per_magnetic_atom": 0}, {"order": "spins opposed in half of the Fe–Fe pairs at 2.88 Å and all at 7.34 Å", "energy_meV_per_magnetic_atom": 2.7}, {"order": "spins opposed in half of the Fe–Fe pairs at 2.88 Å and none at 7.34 Å", "energy_meV_per_magnetic_atom": 3.4}, {"order": "spins opposed in all of the Fe–Fe pairs at 2.88 Å and all at 7.34 Å", "energy_meV_per_magnetic_atom": 9.1}]}, "structure": {"cell": {"a": 2.885, "c": 7.339}, "sites": [["Ta", "2g", 0, 0, 0.2244], ["Fe", "1c", 0.5, 0.5, 0], ["Pd", "1d", 0.5, 0.5, 0.5]], "relaxed_in": "r²SCAN", "starting_structure": "a calculated one from the Alexandria database"}, "ground_state": {"method": "r²SCAN", "program": "dft", "energy_above_hull_meV_per_atom": 120}, "notes_on_the_results": {"notes": ["By their coarse meshes of k-points, the list's energies can be several meV off.", "The magnetic order is undecided, since the lowest states are too close to rank with confidence. One of them has opposed spins and no net moment, and the values are for another.", "This is the lowest state found from 14 collinear starts. The list's distances and energies, per Fe, are from rougher runs with fewer k-points, on the structure relaxed from parallel spins. With the two compared states relaxed and with the full k-points, the best other state (spins opposed in all of the pairs at 2.88 Å and none at 7.34 Å) lies 1.3 meV per Fe higher. The list leaves out further states, from +10.8 up."]}}